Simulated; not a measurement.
{"title": "SiH₂Cl₂(g) → SiHCl₂* + H*, at the two atoms of one dimer (bare Si and bare Si) on Si₀.₇₅Ge₀.₂₅(001)-2×1", "sort": "dissociative adsorption", "process": "epitaxy on Si₀.₇₅Ge₀.₂₅ from the vapour, or its doping, pretreatment or contamination", "equation": "SiH₂Cl₂(g) → SiHCl₂* + H*", "surface": "Si₀.₇₅Ge₀.₂₅(001)-2×1: rows of dimers, eight to a cell. It is clean. The site is the two atoms of one dimer (Si and Si), which are bare. In the equation, * marks a group on the surface.", "molecules": ["dichlorosilane"], "series": [{"series": "dissociative adsorption, as the crystal changes (reaction: SiH₂Cl₂(g) → SiHCl₂* + H*; face: (001)-2×1; cover of the other sites: none; site: the two atoms of one dimer)", "what_changes": "the crystal", "here": "Si₀.₇₅Ge₀.₂₅, at the two atoms of one dimer (bare Si and bare Si)"}, {"series": "dissociative adsorption, as the strain changes (reaction: SiH₂Cl₂(g) → SiHCl₂* + H*; crystal: Si₀.₇₅Ge₀.₂₅; face: (001)-2×1; cover of the other sites: none; at the two atoms of one dimer (bare Si and bare Si))", "what_changes": "the strain", "here": "none"}, {"series": "dissociative adsorption, as the reaction changes (crystal: Si₀.₇₅Ge₀.₂₅; face: (001)-2×1; cover of the other sites: none; at the two atoms of one dimer (bare Si and bare Si))", "what_changes": "the reaction", "here": "SiH₂Cl₂(g) → SiHCl₂* + H*"}], "method": {"slab": "The slab has 7 atomic layers, and was built at the weighted mean of the r²SCAN+rVV10 lattice constants of Si and Ge. Its atoms are in one fixed random arrangement, apart from the site's, and other arrangements would give other values. Its lowest two layers are held, as is the underside's ending of H. The top's reconstruction and cover were chosen, and weren't tested against others. For this record DFT relaxed all but the 64 held atoms of the slab's 144 (Ge₂₇Si₈₅H₃₂), in a periodic cell of 15.53 by 15.53 Å at 90° (2.41 nm²) that is 27.5 Å high.", "dft": "Plane-wave PAW DFT in our DFT code, with a cutoff of 510 eV (around which the plane waves fade out), the single k-point (0.25, 0.25), Gaussian smearing of 0.02 eV and a dipole correction. Each gas is one molecule in a box, at the same cutoff. Structures were converged on r²SCAN+rVV10's own forces, to 0.03 eV/Å unless a doubt says otherwise, by our optimiser, in which a learned potential only chooses the next point. Each energy is then a single point with a search for lower electronic states, magnetic ones included. The values in HSE06-D3(BJ), rev-vdW-DF2 and RPBE are such single points on r²SCAN+rVV10's structures, and not those methods' own minima or saddles. RPBE has no dispersion term, so can put a state that dispersion binds, as it does a large adsorbed molecule, far too high. The values on a finer k-mesh are single points on the same structures. VASP 6.6.1 repeated r²SCAN+rVV10's single points, with its own PAW datasets and a cutoff of 600 eV.", "search": "Paths were searched with the potential PET-MAD (PET-MAD-S 1.6, learned from r²SCAN without spin), with D3(BJ) added. From 2 choices of reacting atoms it relaxed 204 poses with the bonds half made, tried to climb from 23 of them to saddles, and drove the bonds from 20 other starts, and found 16 paths, repeats included. Some of those tries were on this slab with its other bare atoms of group IV capped by H, since the potential can let them catch the fragments. A saddle from there was only a first guess on the bare slab. 5 of the lowest paths were then tried in DFT. The record gives one that runs downhill from the gas if there is one, and otherwise the lowest, preferring those without side reactions. Each saddle has a negative curvature in DFT, and was followed down on both sides. A lower path, or another reaction altogether, may exist. Any barrier between the gas and the path's start wasn't searched for in DFT.", "zero_point_terms": "They are harmonic, from the vibrations of 11 atoms at and around the reacting bonds, with all the others held. Each is for r²SCAN+rVV10's own states, and needn't suit a method whose value is between others.", "warnings": "The optimiser's points go through the program's interface for dynamics, which can warn of a trajectory's energy whenever the search jumps to an unrelated structure. A real change of electronic state at a given structure shows against its single point, and is then listed as a doubt."}, "known_errors": ["This sort of step missed our check against measurements. Against 3 measured activation energies of hydrides' and HCl's sticking on Si(001) and Ge(001), with zero-point terms added and the lowest of our mechanisms for each, r²SCAN+rVV10 was off by 0.33 eV on average (98% of their mean size), and too low in each. On the same structures the error was 0.26 eV (77%) in HSE06-D3(BJ), 0.21 eV (62%) in rev-vdW-DF2, 0.19 eV (57%) in RPBE. An apparent activation energy of sticking is only a rough measure of the saddle's energy from the gas.", "In 94 random steps of this kind, a second search with two to four times the tries found a path more than 0.1 eV lower, or one with no barrier, in 6, where barriers averaged 1.0 eV. Six slower ones hadn't ended, and neither search can find a mechanism that wasn't among its routes.", "On our structures, mostly of non-metals, VASP's single points repeated 133 of r²SCAN+rVV10's barriers to 0.008 eV on average (1% of their mean size), and 159 reaction energies to 0.012 eV (1%). A finer k-mesh moved such values by under 0.01 eV on average (under 1%), and by 0.17 eV at most.", "Energies are electronic ones, extrapolated to no smearing, with no zero-point, thermal or entropy terms and no spin–orbit coupling. They hold for this slab and coverage, and the slab's size wasn't varied for this case."], "doubts": ["Some of these results are doubtful; see the notes after them."], "reacting_bonds": {"site_and_mechanism": "SiHCl₂ goes to a surface Si atom and H to the other", "bonds_to_form": ["Si145–Si12", "H148–Si11"], "bonds_to_break": ["Si145–H148"]}, "outcome": "One saddle was found on the path.", "values": [{"quantity": "barrier", "definition": "The energy of the saddle less that of the adsorbed complex. The path itself starts 0.06 eV above the latter, and no barrier between those two was calculated.", "eV": {"r²SCAN+rVV10": 0.2, "HSE06-D3(BJ)": 0.24, "rev-vdW-DF2": 0.29, "RPBE": 0.17, "r²SCAN+rVV10 on a finer k-mesh": 0.2, "r²SCAN+rVV10 in VASP": 0.21}, "agreement": "The slab's 3 methods with dispersion span 0.09 eV, or 45% of r²SCAN+rVV10's value.", "zero_point_term_to_add_eV": {"r²SCAN+rVV10": -0.02}}, {"quantity": "saddle's energy from the gas", "definition": "The energy of the saddle less that of the reactants apart. It's negative where the saddle lies below the gas's level.", "eV": {"r²SCAN+rVV10": -0.24, "HSE06-D3(BJ)": -0.37, "rev-vdW-DF2": -0.15, "RPBE": 0.38, "r²SCAN+rVV10 on a finer k-mesh": -0.24, "r²SCAN+rVV10 in VASP": -0.25}, "agreement": "The slab's 3 methods with dispersion agree on the sign, and span 0.22 eV, or 92% of r²SCAN+rVV10's value. RPBE, without dispersion, has the opposite sign to r²SCAN+rVV10.", "zero_point_term_to_add_eV": {"r²SCAN+rVV10": -0.01}}, {"quantity": "reverse barrier", "definition": "The energy of the saddle less that of the path's end.", "eV": {"r²SCAN+rVV10": 2.11, "HSE06-D3(BJ)": 2.09, "rev-vdW-DF2": 1.98, "RPBE": 1.98, "r²SCAN+rVV10 on a finer k-mesh": 2.11, "r²SCAN+rVV10 in VASP": 2.12}, "agreement": "The slab's 3 methods with dispersion span 0.13 eV, or 6% of r²SCAN+rVV10's value.", "zero_point_term_to_add_eV": {"r²SCAN+rVV10": -0.03}}, {"quantity": "largest rise", "definition": "Each method's own largest rise from one state to a later one, between the reactants and the products, among the states that it calculated. In r²SCAN+rVV10 it's from the adsorbed complex to the saddle.", "eV": {"r²SCAN+rVV10": 0.2, "HSE06-D3(BJ)": 0.24, "rev-vdW-DF2": 0.29, "RPBE": 0.38, "r²SCAN+rVV10 on a finer k-mesh": 0.2, "r²SCAN+rVV10 in VASP": 0.21}, "agreement": "The slab's 3 methods with dispersion span 0.09 eV, or 45% of r²SCAN+rVV10's value.", "zero_point_term_to_add_eV": {"r²SCAN+rVV10": -0.02}}, {"quantity": "adsorption energy", "definition": "The energy of the adsorbed complex less that of the reactants apart. It's negative where the gas binds, before it reacts. Only places near the reacting sites were searched.", "eV": {"r²SCAN+rVV10": -0.44, "HSE06-D3(BJ)": -0.61, "rev-vdW-DF2": -0.44, "RPBE": 0.2, "r²SCAN+rVV10 on a finer k-mesh": -0.44, "r²SCAN+rVV10 in VASP": -0.45}, "agreement": "The slab's 3 methods with dispersion agree on the sign, and span 0.17 eV, or 39% of r²SCAN+rVV10's value. RPBE, without dispersion, has the opposite sign to r²SCAN+rVV10.", "zero_point_term_to_add_eV": {"r²SCAN+rVV10": 0.01}}, {"quantity": "reaction energy", "definition": "The energy of the path's end less that of the reactants apart. It's negative where the step releases energy. The product is the minimum in which this path ends, and may not be the lowest.", "eV": {"r²SCAN+rVV10": -2.35, "HSE06-D3(BJ)": -2.46, "rev-vdW-DF2": -2.13, "RPBE": -1.6, "r²SCAN+rVV10 on a finer k-mesh": -2.35, "r²SCAN+rVV10 in VASP": -2.37}, "agreement": "The slab's 3 methods with dispersion agree on the sign, and span 0.33 eV, or 14% of r²SCAN+rVV10's value. RPBE, without dispersion, has the same sign as r²SCAN+rVV10.", "zero_point_term_to_add_eV": {"r²SCAN+rVV10": 0.02}}, {"quantity": "reaction energy to the lowest product found", "definition": "The same equation's energy, to the lowest product of a separate search over sites and conformers, which a learned potential proposed and DFT relaxed. No path to that product was calculated. This case's series take this value. Its route or site, before it relaxed: SiHCl₂ goes to a surface Si atom and H to the other. In it Si11 is bonded to H148, Si27, Ge23 and Si12; Si12 is bonded to Si145, Si28, Si24 and Si11; Si145 is bonded to H149, Cl146, Cl147 and Si12; H148 is bonded to Si11. It's the lower of the two in r²SCAN+rVV10, but in RPBE the product of the plain reaction energy lies lower.", "eV": {"r²SCAN+rVV10": -2.43, "HSE06-D3(BJ)": -2.56, "rev-vdW-DF2": -2.21, "RPBE": -1.55, "r²SCAN+rVV10 on a finer k-mesh": -2.43, "r²SCAN+rVV10 in VASP": -2.45}, "agreement": "The slab's 3 methods with dispersion agree on the sign, and span 0.35 eV, or 14% of r²SCAN+rVV10's value. RPBE, without dispersion, has the same sign as r²SCAN+rVV10."}], "rate_constants": {"about": "log₁₀ of rates in s⁻¹ over one saddle at one site, by harmonic transition-state theory. Each takes its method's energies, and r²SCAN+rVV10's quantum vibrations of the atoms that the zero-point terms cover, with those under 50 cm⁻¹ raised to that. The spread is that of the methods with dispersion. It isn't the whole error, since tunnelling, other paths, anharmonic motion and the other atoms' entropy are left out. None is given where a barrier is too low for the theory, or from a molecule that the method binds by under 3kT. They haven't been checked against measurements, and aren't rates of growth or etching.", "tables": [{"of": "From the gas over the saddle. It's for a free site and an ideal gas at 1 Torr, and holds while adsorbed molecules mostly desorb again. None is given where they would mostly fill the site.", "rates": [{"celsius": 400, "log10_per_second": {"r²SCAN+rVV10": 2.5, "HSE06-D3(BJ)": 3.5, "rev-vdW-DF2": 1.8, "RPBE": -2.1}, "spread_in_decades": 1.7}, {"celsius": 600, "log10_per_second": {"r²SCAN+rVV10": 2.3, "HSE06-D3(BJ)": 3.0, "rev-vdW-DF2": 1.7, "RPBE": -1.3}, "spread_in_decades": 1.3}, {"celsius": 800, "log10_per_second": {"r²SCAN+rVV10": 2.2, "HSE06-D3(BJ)": 2.8, "rev-vdW-DF2": 1.7, "RPBE": -0.7}, "spread_in_decades": 1.1}, {"celsius": 1000, "log10_per_second": {"r²SCAN+rVV10": 2.1, "HSE06-D3(BJ)": 2.6, "rev-vdW-DF2": 1.8, "RPBE": -0.3}, "spread_in_decades": 0.8}]}, {"of": "From the adsorbed complex over the saddle. The molecule can desorb instead, so this doesn't rank gases by how readily they react.", "rates": [{"celsius": 400, "log10_per_second": {"r²SCAN+rVV10": 10.1, "HSE06-D3(BJ)": 9.9, "rev-vdW-DF2": 9.5, "RPBE": null}, "spread_in_decades": 0.6}, {"celsius": 600, "log10_per_second": {"r²SCAN+rVV10": 10.4, "HSE06-D3(BJ)": 10.2, "rev-vdW-DF2": 9.9, "RPBE": null}, "spread_in_decades": 0.5}, {"celsius": 800, "log10_per_second": {"r²SCAN+rVV10": 10.6, "HSE06-D3(BJ)": 10.5, "rev-vdW-DF2": 10.2, "RPBE": null}, "spread_in_decades": 0.4}, {"celsius": 1000, "log10_per_second": {"r²SCAN+rVV10": 10.7, "HSE06-D3(BJ)": 10.6, "rev-vdW-DF2": 10.4, "RPBE": null}, "spread_in_decades": 0.3}]}, {"of": "Backwards from the path's end over the saddle.", "rates": [{"celsius": 400, "log10_per_second": {"r²SCAN+rVV10": -2.8, "HSE06-D3(BJ)": -2.6, "rev-vdW-DF2": -1.8, "RPBE": -1.7}, "spread_in_decades": 1.0}, {"celsius": 600, "log10_per_second": {"r²SCAN+rVV10": 0.8, "HSE06-D3(BJ)": 1.0, "rev-vdW-DF2": 1.6, "RPBE": 1.6}, "spread_in_decades": 0.8}, {"celsius": 800, "log10_per_second": {"r²SCAN+rVV10": 3.1, "HSE06-D3(BJ)": 3.2, "rev-vdW-DF2": 3.7, "RPBE": 3.7}, "spread_in_decades": 0.6}, {"celsius": 1000, "log10_per_second": {"r²SCAN+rVV10": 4.6, "HSE06-D3(BJ)": 4.7, "rev-vdW-DF2": 5.2, "RPBE": 5.2}, "spread_in_decades": 0.6}]}]}, "notes": ["HSE06-D3(BJ)'s values are less sure, since the program warned of the surface before the step, the saddle, the path's end and the adsorbed complex (dispersion reference change)."], "states": {"about": "All of these are r²SCAN+rVV10's, unless a key names another method. An atom's number is its place in the cell, and a bonded neighbour is any atom within about 1.3 times the sum of the covalent radii, which at a saddle can be a mere contact. Energies count from the surface before the step, with any arriving gas far away. An imaginary wavenumber is from DFT's curvature along a direction that the optimiser's model gave, so its size is a lower limit. Stiff vibrations are the harmonic ones above 1300 cm⁻¹, of the atoms around the reacting bonds alone. Bader's charges are left out where their basins were doubtful, and on a slab with covalent bonds between like atoms, where their signs can mislead. Löwdin's are on another scale, and are too positive by the electrons that their orbitals miss, as their mean shows. A slab's gap and edges are those of the whole thin slab at its k-points, surface states and underside included, so they aren't the material's own. Those points omit Γ, so they can overstate even the slab's gap, and serve only to compare states. Where a molecule has no bound empty level, its LUMO is a state of its box. The dipole is the whole cell's, and is positive where its positive end is on top.", "in_order": [{"state": "the surface before the step", "is": "a minimum", "bonded_neighbours_Å": {"Si11": "Si12 2.33, Si27 2.33, Ge23 2.37", "Si12": "Si11 2.33, Si28 2.38, Si24 2.39"}, "loewdin_charges_e": {"Si11": 0.25, "Si12": -0.13, "mean of all atoms": 0.04}, "gap_eV": {"r²SCAN+rVV10": 0.59, "HSE06-D3(BJ)": 0.96}, "band_edges_from_the_vacuum_eV": {"r²SCAN+rVV10": {"highest_filled": -5.3, "lowest_empty": -4.71}, "HSE06-D3(BJ)": {"highest_filled": -5.45, "lowest_empty": -4.49}}, "dipole_e_Å": -0.29}, {"state": "the arriving gas", "is": "a molecule of SiH₂Cl₂", "lengths_Å": {"Si145–H148": 1.47}, "stiff_vibrations_per_cm": [2268, 2280], "bonded_neighbours_Å": {"Si145": "H148 1.47, H149 1.47, Cl146 2.04, Cl147 2.04", "H148": "Si145 1.47"}, "loewdin_charges_e": {"Si145": 0.97, "H148": -0.08, "mean of all atoms": 0.07}, "homo_lumo_gap_eV": {"r²SCAN+rVV10": 7.38, "HSE06-D3(BJ)": 8.03}}, {"state": "the adsorbed complex", "is": "a minimum off the path, the lowest that was found with the gas whole, which may lie at another site", "energy_eV": -0.44, "lengths_Å": {"Si145–H148": 1.47, "Cl146–Ge14": 3.19, "Cl147–Si11": 3.74}, "stiff_vibrations_per_cm": [2271, 2293], "bonded_neighbours_Å": {"Si11": "Si27 2.33, Si12 2.33, Ge23 2.37", "Ge14": "Si26 2.39, Si30 2.40, Si13 2.42", "Si145": "H148 1.47, H149 1.47, Cl147 2.04, Cl146 2.06", "Cl146": "Si145 2.06", "Cl147": "Si145 2.04", "H148": "Si145 1.47"}, "loewdin_charges_e": {"Si11": 0.24, "Ge14": 0.16, "Si145": 0.94, "Cl146": -0.21, "Cl147": -0.21, "H148": -0.06, "mean of all atoms": 0.04}, "gap_eV": {"r²SCAN+rVV10": 0.6, "HSE06-D3(BJ)": 0.98}, "dipole_e_Å": 0.04}, {"state": "the path's start", "is": "a minimum", "energy_eV": -0.38, "lengths_Å": {"Si145–Si12": 3.72, "H148–Si11": 1.86, "Si145–H148": 1.53}}, {"state": "the saddle", "is": "a saddle", "energy_eV": -0.24, "lengths_Å": {"Si145–Si12": 2.87, "H148–Si11": 1.67, "Si145–H148": 1.61}, "angles_deg": {"H148–Si145–Si12": 82, "Si145–H148–Si11": 117}, "imaginary_wavenumber_per_cm": 81, "stiff_vibrations_per_cm": [1312, 1591, 2269], "bonded_neighbours_Å": {"Si11": "H148 1.67, Si27 2.35, Si12 2.38, Si145 2.79, Ge23 2.40", "Si12": "Si28 2.37, Si24 2.38, Si11 2.38, Si145 2.87", "Si145": "H149 1.47, H148 1.61, Cl147 2.04, Cl146 2.07, Si11 2.79, Si12 2.87", "H148": "Si145 1.61, Si11 1.67"}, "loewdin_charges_e": {"Si11": 0.24, "Si12": -0.17, "Si145": 0.95, "H148": -0.06, "mean of all atoms": 0.04}, "gap_eV": {"r²SCAN+rVV10": 0.63, "HSE06-D3(BJ)": 1.0}, "dipole_e_Å": -0.31}, {"state": "the path's end", "is": "a minimum", "energy_eV": -2.35, "lengths_Å": {"Si145–Si12": 2.32, "H148–Si11": 1.49, "Si145–H148": 3.86}, "stiff_vibrations_per_cm": [2163, 2208], "bonded_neighbours_Å": {"Si11": "H148 1.49, Si27 2.36, Si12 2.40, Ge23 2.40", "Si12": "Si145 2.32, Si28 2.36, Si24 2.36, Si11 2.40", "Si145": "H149 1.48, Cl146 2.05, Cl147 2.06, Si12 2.32", "H148": "Si11 1.49"}, "loewdin_charges_e": {"Si11": 0.18, "Si12": 0.0, "Si145": 0.81, "H148": -0.04, "mean of all atoms": 0.04}, "gap_eV": {"r²SCAN+rVV10": 0.64, "HSE06-D3(BJ)": 1.01}, "dipole_e_Å": -0.4}]}, "structures": {"about": "Positions in Å of the reacting groups and the atoms that hold them, with the vacuum along +z. The slab is periodic in its plane, so two bonded atoms may be printed a cell apart. The minima and saddles are r²SCAN+rVV10's.", "the path's start": "Si11 8.77 7.81 14.73; Si12 11.06 7.78 15.36; Ge23 7.88 5.73 13.96; Si24 11.54 5.92 13.92; Si27 7.94 9.83 13.86; Si28 11.54 9.59 13.88; Si145 8.28 8.29 17.79; Cl146 6.57 8.98 18.63; Cl147 8.86 6.54 18.63; H148 7.88 7.95 16.35; H149 9.34 9.30 17.82", "the saddle": "Si11 8.70 7.81 14.77; Si12 11.03 7.77 15.25; Ge23 7.89 5.71 13.95; Si24 11.54 5.88 13.90; Si27 7.94 9.84 13.87; Si28 11.55 9.63 13.86; Si145 9.27 8.07 17.49; Cl146 7.71 8.51 18.79; Cl147 9.97 6.28 18.17; H148 8.15 7.88 16.34; H149 10.08 9.29 17.56", "the path's end": "Si11 8.49 7.82 15.09; Si12 10.89 7.76 15.02; Ge23 7.90 5.78 13.95; Si24 11.54 5.83 13.83; Si27 7.94 9.78 13.90; Si28 11.55 9.68 13.82; Si145 11.86 7.75 17.13; Cl146 11.26 9.42 18.16; Cl147 11.24 6.05 18.12; H148 8.05 7.83 16.52; H149 13.34 7.73 17.13"}, "notes_on_the_results": {"doubts": ["The program warned of the lowest product in HSE06-D3(BJ) (dispersion reference change)."]}, "run_times": ["relaxations with the learned potential PET-MAD and D3(BJ) (144 atoms): 56 s on 8 vCPUs (AMD EPYC).", "r²SCAN+rVV10 relaxation in our DFT code, with the learned potential PET-MAD choosing the steps, 12 runs (144 to 149 atoms): 102 to 506 s each on 16 vCPUs (AMD EPYC).", "r²SCAN+rVV10 single point in our DFT code, with a search for lower electronic states, 15 runs (144 to 149 atoms): 210 to 544 s each on 16 vCPUs (AMD EPYC, Intel Xeon).", "search for the step's paths with the learned potential PET-MAD and D3(BJ), 2 runs (149 to 163 atoms): 2,560 to 3,276 s each on 16 vCPUs (Intel Xeon).", "r²SCAN+rVV10 relaxation of a molecule in our DFT code, with the learned potential PET-MAD choosing the steps (5 atoms): 17 s on 8 vCPUs (AMD EPYC).", "r²SCAN+rVV10 single point of a molecule in our DFT code, with a search for lower electronic states, 2 runs (5 atoms): 21 to 22 s each on 8 vCPUs (AMD EPYC).", "r²SCAN+rVV10 search for saddles and their ends in our DFT code, with the learned potential PET-MAD choosing the steps (149 atoms): 2,153 s on 16 vCPUs (AMD EPYC).", "search for the lowest product with the learned potential PET-MAD and D3(BJ) (149 atoms): 300 s on 16 vCPUs (Intel Xeon).", "rev-vdW-DF2 single point in our DFT code, with a search for lower electronic states, 2 runs (144 to 149 atoms): 108 to 217 s each on 16 vCPUs (AMD EPYC, AMD EPYC 9755).", "RPBE single point in our DFT code, with a search for lower electronic states, 2 runs (144 to 149 atoms): 115 to 237 s each on 16 vCPUs (Intel Xeon, Intel Xeon Platinum 8259CL).", "HSE06-D3(BJ) single point in our DFT code, with a search for lower electronic states (149 atoms): 27 s on one H100.", "r²SCAN+rVV10 single point in our DFT code, with a search for lower electronic states, 2 runs (144 to 149 atoms): 583 to 841 s each on 32 vCPUs (Intel Xeon).", "rev-vdW-DF2 single point of a molecule in our DFT code, with a search for lower electronic states (5 atoms): 11 s on 8 vCPUs (AMD EPYC).", "RPBE single point of a molecule in our DFT code, with a search for lower electronic states (5 atoms): 7 s on 8 vCPUs (AMD EPYC).", "HSE06-D3(BJ) single point of a molecule in our DFT code, with a search for lower electronic states (5 atoms): 16 s on 8 vCPUs (AMD EPYC).", "HSE06-D3(BJ) single point in our DFT code, with a search for lower electronic states (144 atoms): 25 s on one H200.", "rev-vdW-DF2 single points on 3 structures in our DFT code, with a search for lower electronic states (149 atoms): 454 s on 16 vCPUs (AMD EPYC).", "RPBE single points on 3 structures in our DFT code, with a search for lower electronic states (149 atoms): 315 s on 16 vCPUs (AMD EPYC).", "HSE06-D3(BJ) single points on 3 structures in our DFT code, with a search for lower electronic states (149 atoms): 87 s on one H200.", "r²SCAN+rVV10 single points on 3 structures in our DFT code, with a search for lower electronic states (149 atoms): 1,530 s on 32 vCPUs (AMD EPYC).", "r²SCAN+rVV10 force constants by finite differences in our DFT code, 4 runs (144 to 149 atoms): 619 to 1,641 s each on 16 vCPUs (AMD EPYC, Intel Xeon).", "r²SCAN+rVV10 force constants by finite differences in our DFT code (5 atoms): 58 s on 8 vCPUs (AMD EPYC)."]}